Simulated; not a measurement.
{"formula": "NdOF", "space_group": "R-3m", "property": "effective masses", "method": {"name": "r²SCAN without spin–orbit coupling or phonons, as the bare bands' conductivity masses, averaged over each edge's carriers at 300 K", "program": "Our DFT code and BoltzTraP2 26.3.1", "known_error": "We have no test with 4f electrons in the core, and in our tests against HSE06 with spin–orbit coupling, r²SCAN's mean masses were 8% off for the electrons of 12 semiconductors and 13% off for the holes of nine, which were mostly too light."}, "notes": ["A carrier's mass is the harmonic mean over directions.", "The distance to the next band is the least at one k-point, among the states within 0.1 eV of the edge.", "Real 4f levels, which are left out, can lie within the gap, and then take the place of a band edge.", "Values are capped at 50 mₑ. A heavier mass is only rough, and the interpolation's noise can make it far too light.", "Coordinates of k are in the reciprocal axes of the conventional cell.", "The remaining notes are on the crystal's structure and ground state.", "Nd is calculated as trivalent, with its 4f electrons held in the core, so their moment and levels are left out. Its PAW file is pslibrary's, regenerated with an added f projector that was set by agreement with VASP.", "The gap in r²SCAN is usually too narrow, but the 4f levels that are left out, above all Pr's and Tb's, can really lie inside a wide gap, and make the real one narrower still."], "structure": {"cell": {"a": 3.967, "c": 19.748}, "sites": [["Nd", "6c", 0, 0, 0.242], ["O", "6c", 0, 0, 0.1216], ["F", "6c", 0, 0, 0.3698]], "relaxed_in": "r²SCAN", "starting_structure": "a measured one from the Crystallography Open Database"}, "values": {"electron_mass_mₑ": 1.2, "electron_masses_by_direction_mₑ": {"in the ab plane": 0.82, "along c": "over 50"}, "electron_density_of_states_mass_mₑ": 4.7, "effective_density_of_conduction_states_at_300_K_per_cm3": 2.6e+20, "conduction_bottom_at": "near k = (0.34, 0.34, 0)", "distance_to_the_next_conduction_band_eV": 1.43, "hole_mass_mₑ": 2.6, "hole_masses_by_direction_mₑ": {"in the ab plane": 1.8, "along c": "over 50"}, "hole_density_of_states_mass_mₑ": 7.9, "effective_density_of_valence_states_at_300_K_per_cm3": 5.6e+20, "valence_top_at": "near k = (0.34, 0.34, 0)", "distance_to_the_next_valence_band_eV": 0.49}, "ground_state": {"method": "r²SCAN", "program": "our DFT code", "energy_above_hull_meV_per_atom": 0, "magnetic_order_without_4f_moments": "none"}, "notes_on_the_results": {"notes": ["Electrons, whose edge lies at a point near k = (0.34, 0.34, 0): 0.82 mₑ in the ab plane and 160 along c, with a harmonic mean of 1.22. Their density-of-states mass, with all bands and valleys, is 4.72 mₑ. At the edge's own wavevector, the next band lies 1.64 eV higher. Among the states within 0.1 eV of the edge, that vertical distance falls to about 1.43 eV.", "Holes, whose edge lies at a point near k = (0.34, 0.34, 0): 1.75 mₑ in the ab plane and 710 along c, with a harmonic mean of 2.62. Their density-of-states mass, with all bands and valleys, is 7.93 mₑ. At the edge's own wavevector, the next band lies 0.78 eV lower. Among the states within 0.1 eV of the edge, that vertical distance falls to about 0.49 eV."]}, "run_times": {"this_property": ["Our DFT code, r²SCAN single point with band energies, 6 runs (6 atoms, 108 k-points): from 5 s (bands at 2 k-points) to 11 s (bands at 320 k-points) on 4 vCPUs (AMD EPYC), summing to 48 s.", "BoltzTraP2, band interpolation and Boltzmann transport (6 atoms, 3 bands, 326 irreducible k-points): 7 s on 4 vCPUs (Intel Xeon).", "Together these used 3.7 vCPU-minutes."]}}